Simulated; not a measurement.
{"formula": "CsYHgSe3", "space_group": "Cmcm", "property": "spin–orbit splittings at the band edges", "method": {"name": "r²SCAN with spin–orbit coupling", "program": "dft", "known_error": "In our tests on 11 semiconductors with no atom heavier than tellurium, r²SCAN's split-off energies were typically 5% under the measured ones (in Carrier and Wei, arXiv:cond-mat/0403409), while its gaps are usually too narrow, and its spin splittings have had only one test against measurement (Sakano et al., arXiv:1205.3005)."}, "notes": ["The bands, and so the gap, were made self-consistent with spin–orbit coupling, with no atom moved.", "The crystal has an inversion, which with time reversal keeps every level twofold, so no band's spins are split.", "The remaining notes are on the crystal's structure and ground state.", "The gap in r²SCAN+rVV10 is typically 20 to 30% too narrow, by our tests."], "caution": "Some of these results are doubtful; see the notes after them.", "values": {"r²SCAN_gap_without_the_coupling_eV": 1.88, "r²SCAN_gap_with_the_coupling_eV": 1.8, "valence_top_at": "Γ", "conduction_bottom_at": "Γ", "valence_spin_splitting_meV": 0, "valence_spin_splitting_coefficient_α_eV_Å": 0, "conduction_spin_splitting_meV": 0, "conduction_spin_splitting_coefficient_α_eV_Å": 0}, "measured": ["The measured band gap is 2.54 eV, for light travelling along the 11.0 Å axis, at an unstated temperature, by optical absorption, on a single crystal, taken here to be of the form with space group Cmcm (Mitchell et al., Inorganic Chemistry, 2003).", "A measured gap includes the effects of vibrations and of spin–orbit coupling, which usually narrow it, and an optical one is lower again by the exciton's binding. Where the gap is indirect, a value that isn't said to be direct or indirect may be the lowest direct gap.", "Measured: band gap 2.54 eV (orthorhombic, single crystal, (001) face, measured on (001) crystal face).", "Measured: optical gap 2.54 eV (orthorhombic, single crystal, (001) face)."], "structure": {"cell": {"a": 4.237, "b": 15.836, "c": 11.044}, "sites": [["Cs", "4c", 0, 0.2563, 0.25], ["Y", "4a", 0, 0, 0], ["Hg", "4c", 0, 0.549, 0.25], ["Se", "4c", 0, 0.9401, 0.25], ["Se", "8f", 0, 0.3777, 0.5401]], "relaxed_in": "r²SCAN+rVV10", "starting_structure": "a measured one from the Crystallography Open Database"}, "ground_state": {"method": "r²SCAN+rVV10", "program": "dft", "energy_above_hull_meV_per_atom": 0, "magnetic_order": "none"}, "notes_on_the_results": {"notes": ["Without the coupling, the valence edge at Γ has three levels within 217 meV. With it, the second pair of levels there lies 149 meV lower than the first, and the third 437 meV lower. The closest fit to one threefold level has a split-off energy of 329 meV. That doesn't count as a value, since without the coupling another level lies only 267 meV beyond them, and may be among those pairs.", "Without the coupling, the conduction edge isn't a threefold level that lies clear of the other bands, so it gets no split-off energy."]}, "run_times": {"this_property": ["r²SCAN single point, 2 runs (12 atoms): 8 s (24 k-points) and 15 s (120 k-points) on 4 vCPUs (AMD EPYC).", "r²SCAN single point with band energies (12 atoms, 24 k-points, bands at 49 k-points): 21 s on 16 vCPUs (Intel Xeon).", "r²SCAN single point with band energies (12 atoms, 24 k-points, bands at 4 k-points): 8 s on 4 vCPUs (AMD EPYC).", "r²SCAN+SOC single point with band energies (12 atoms, 24 k-points, with a search for the band edges over many further k-points): 36 s on 16 vCPUs (Intel Xeon).", "Together these used 17 vCPU-minutes."]}}